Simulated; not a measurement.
{"formula": "WFeSi", "space_group": "F-43m", "property": "band gap under pressure", "method": {"name": "r²SCAN, from cells of slightly less and more volume with the shape and atoms relaxed, at 0 K", "program": "dft", "known_error": "In our tests of r²SCAN on nine mostly stiff crystals without moments, the gap's dE/d ln V was on average 1.0 eV from the measured one and its dE/dP 7 meV per GPa, though a soft crystal's error per GPa can be many times that."}, "notes": ["The slopes leave out spin–orbit coupling, which can change them.", "The remaining notes are on the crystal's structure and ground state.", "r²SCAN puts the magnetic metals Cr, Fe and Co too low in energy beside many of their compounds, so one that has been made can seem unstable, most of all where that element is among its competing phases.", "In an intermetallic compound, boride, carbide or silicide of a transition metal, the gap in r²SCAN can be too wide as well as too narrow."], "caution": "Some of these results are doubtful; see the notes after them.", "values": {"gap_slope_with_pressure_meV_per_GPa": -3.7, "gap_slope_with_log_volume_eV": 0.92, "least_direct_gap_slope_with_log_volume_eV": -0.97, "hydrostatic_bulk_modulus_GPa": 251}, "structure": {"cell": {"a": 5.512}, "sites": [["W", "4a", 0, 0, 0], ["Fe", "4c", 0.25, 0.25, 0.25], ["Si", "4b", 0.5, 0.5, 0.5]], "relaxed_in": "r²SCAN", "starting_structure": "a calculated one from the Materials Project"}, "ground_state": {"method": "r²SCAN", "program": "dft", "energy_above_hull_meV_per_atom": 97, "band_gap_eV": 0.17, "band_gap_with_spin_orbit_eV": 0.18, "magnetic_order": "none"}, "notes_on_the_results": {"notes": ["With 1% less and more volume (steps of 0.01 in ln V), and the shape and atoms relaxed, the pressure changes by +2.57 and −2.46 GPa, which is a bulk modulus of 251 GPa.", "The r²SCAN gap changes by −9 meV when squeezed and by +9 meV when stretched, so dE/d ln V is 0.92 eV and dE/dP is −3.7 meV per GPa.", "The least direct gap changes by +10 meV when squeezed and by −10 meV when stretched, so its dE/d ln V is −0.97 eV and its dE/dP is 3.8 meV per GPa.", "A slope of under 1 eV in the volume is within the method's error, so even its sign is unsure.", "The remaining notes are on the crystal's structure and ground state.", "The crystal lies 97 meV per atom above another structure of this formula, one from our own calculations in space group Cmcm."]}, "run_times": {"this_property": ["r²SCAN relaxation in a fixed cell, 3 runs (3 atoms, 1,024 k-points, 1 step): 6 to 7 s each on 4 vCPUs (AMD EPYC), summing to 19 s.", "r²SCAN single point with band energies, 3 runs (3 atoms, 8×8×8 k-mesh, bands at 108 k-points): 6 s each on 4 vCPUs (AMD EPYC), summing to 18 s.", "Together these used 2.5 vCPU-minutes."]}}